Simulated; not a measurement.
{"formula": "Zr11VO24", "space_group": "P1", "property": "surface energy and band edges", "of": {"face": "(1 0 2)", "terminations": ["O, with 4 O at 0.17 Å beneath it as cut", "Zr3VO9, with 2 Zr at 0.30 Å beneath it as cut"]}, "method": {"name": "r²SCAN+U (U = 1 eV on V) on a slab", "program": "dft"}, "notes": ["The cut breaks 14.7 Zr–O (2.07 to 2.36 Å) and 0.9 V–O (1.88 Å) bonds per nm², for the two new faces together.", "The slab's two sides differ, so its energy and stress are their means, and any pair of numbers is in the order of the terminations.", "With a U, the d or f electrons at a face may have several states, and no other was sought.", "The slab is bare and stoichiometric. A learned potential (PET-OMat) chose its cut.", "The remaining notes are on the crystal's structure and ground state.", "r²SCAN+U can choose the wrong magnetic order, or give one to a crystal that really has none.", "A U can give moments to a compound with one d electron that really has none, as it does the metal SrVO₃, and VO₂, whose ions really pair."], "caution": "Some of these results are doubtful; see the notes after them.", "structure": {"cell": {"a": 6.835, "b": 7.241, "c": 9.508, "alpha": 93.46, "beta": 91.55, "gamma": 115.98}, "sites": [["Zr", "1a", 0, 0, 0], ["Zr", "1a", 0.018, 0.5414, 0.9569], ["Zr", "1a", 0.1313, 0.7771, 0.6467], ["Zr", "1a", 0.1634, 0.3158, 0.598], ["Zr", "1a", 0.3201, 0.6625, 0.3342], ["Zr", "1a", 0.3582, 0.2035, 0.291], ["Zr", "1a", 0.4669, 0.429, 0.975], ["Zr", "1a", 0.6535, 0.3269, 0.6701], ["Zr", "1a", 0.6869, 0.8703, 0.6254], ["Zr", "1a", 0.7953, 0.1084, 0.3061], ["Zr", "1a", 0.8327, 0.6515, 0.2664], ["V", "1a", 0.5311, 0.975, 0.9338], ["O", "1a", 0.0234, 0.4744, 0.7224], ["O", "1a", 0.0295, 0.9896, 0.2237], ["O", "1a", 0.0412, 0.0131, 0.6278], ["O", "1a", 0.065, 0.7137, 0.429], ["O", "1a", 0.0928, 0.6071, 0.1691], ["O", "1a", 0.1229, 0.3113, 0.9755], ["O", "1a", 0.1239, 0.3274, 0.3747], ["O", "1a", 0.0898, 0.8176, 0.8684], ["O", "1a", 0.3631, 0.1315, 0.0457], ["O", "1a", 0.3614, 0.6555, 0.5593], ["O", "1a", 0.3997, 0.3849, 0.7626], ["O", "1a", 0.3912, 0.7131, 0.9545], ["O", "1a", 0.4203, 0.2634, 0.5043], ["O", "1a", 0.445, 0.9673, 0.3042], ["O", "1a", 0.4578, 0.9927, 0.7202], ["O", "1a", 0.4576, 0.4971, 0.2078], ["O", "1a", 0.6901, 0.8108, 0.3881], ["O", "1a", 0.6991, 0.3216, 0.8944], ["O", "1a", 0.7341, 0.0522, 0.09], ["O", "1a", 0.7111, 0.3469, 0.2924], ["O", "1a", 0.7621, 0.9533, 0.84], ["O", "1a", 0.7719, 0.632, 0.6382], ["O", "1a", 0.7868, 0.6613, 0.0436], ["O", "1a", 0.7894, 0.1651, 0.5418]], "relaxed_in": "r²SCAN+U (U = 1 eV on V)", "starting_structure": "a calculated one from the Materials Project", "slab": {"atoms": 180, "thickness_A": 18.2, "surface_cell": {"a": 7.24, "b": 16.07, "gamma": 96.5}}}, "values": {"mean_surface_energy_J_per_m2": null, "ionisation_energy_eV": null, "electron_affinity_eV": null}, "ground_state": {"method": "r²SCAN+U", "program": "dft", "energy_above_hull_meV_per_atom": 21, "magnetic_order": "ferromagnetic", "kind_of_order_is_decided_in_this_method": false}, "notes_on_the_results": {"notes": ["Those differ slightly, which adds to the error of any difference between the runs, and can by itself fail a check.", "As cut, the slab has an electric field inside, from a polar cut or from charge that passes between its sides, and it wasn't relaxed. Another termination of this face needn't have one. Such a field tilts a slab's levels, and makes its energy depend on its thickness. So its figures are unreliable, and none is given as a value.", "The remaining notes are on the crystal's structure and ground state.", "The magnetic order is undecided, since the lowest states are too close to rank with confidence."], "on_the_method": {"known_error": "None applies, since it gives no value."}}, "run_times": {"this_property": ["The learned potential PET-OMat, first guess at the structure, which DFT may not use (36 atoms): 13 s on 4 vCPUs (AMD EPYC).", "The learned potential PET-OMat, screening and relaxations of candidate slabs, 12 runs: from 7 s (at most 96 atoms) to 6.0 min (at most 200 atoms, 12 faces) on 16 vCPUs, summing to 24 min.", "r²SCAN+U single point, 21 runs (spin-polarised): from 26 s (36 atoms, 3×3×3 k-mesh) to 23 min (216 atoms, 6 k-points, cell with vacuum) on 16 vCPUs (AMD EPYC), summing to 2.3 h.", "r²SCAN+U single point, 5 runs (spin-polarised, cell with vacuum): from 24 min (180 atoms, 32 k-points) to 57 min (180 atoms, 30 k-points) on 32 vCPUs, summing to 3.0 h.", "r²SCAN+U relaxation in a fixed cell, 3 runs (spin-polarised): from 84 s (36 atoms, 48 k-points, 6 steps) to 6.2 min (144 atoms, 3 k-points, cell with vacuum, 7 steps) on 16 vCPUs (AMD EPYC), summing to 11 min.", "r²SCAN+U relaxation in a fixed cell (216 atoms, 8 k-points, spin-polarised, cell with vacuum, 7 steps): 25 min on 32 vCPUs (AMD EPYC).", "r²SCAN+U single point with band energies, 2 runs (spin-polarised): 22 s (36 atoms, 18 k-points, bands at 1 k-point) and 19 min (216 atoms, 10 k-points, bands at 11 k-points, cell with vacuum) on 16 vCPUs (AMD EPYC).", "HSE06 single point with band energies (36 atoms, 18 k-points, bands at 2 k-points, spin-polarised): 3.2 min on 16 vCPUs (AMD EPYC).", "HSE06 single point (144 atoms, 3 k-points, spin-polarised, cell with vacuum): 5.4 h on 32 vCPUs (Intel Xeon).", "r²SCAN+U single point, with its SCF unconverged (180 atoms, 6 k-points, spin-polarised, cell with vacuum): 63 min on 32 vCPUs (AMD EPYC).", "r²SCAN+U single point (180 atoms, 6 k-points, spin-polarised, cell with vacuum): 9.3 h on 32 vCPUs (Intel Xeon).", "Together these used 666 vCPU-hours.", "These runs were for 7 cuts of its faces together."]}}